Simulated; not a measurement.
{"formula": "Ge2P2S6", "space_group": "Pc", "property": "spin–orbit splittings at the band edges", "method": {"name": "r²SCAN with spin–orbit coupling", "program": "dft", "known_error": "In our tests on 11 semiconductors with no atom heavier than tellurium, r²SCAN's split-off energies were typically 5% under the measured ones (in Carrier and Wei, arXiv:cond-mat/0403409), while its gaps are usually too narrow, and its spin splittings have had only one test against measurement (Sakano et al., arXiv:1205.3005)."}, "notes": ["The bands, and so the gap, were made self-consistent with spin–orbit coupling, with no atom moved.", "Coordinates of k are in the reciprocal axes of the conventional cell.", "The remaining notes are on the crystal's structure and ground state.", "The gap in r²SCAN+rVV10 is typically 20 to 30% too narrow, by our tests."], "structure": {"cell": {"a": 6.398, "b": 7.442, "c": 11.456, "beta": 123.29}, "sites": [["Ge", "2a", 0, 0.0947, 0], ["Ge", "2a", 0.4294, 0.3554, 0.4645], ["P", "2a", 0.8321, 0.1365, 0.2346], ["P", "2a", 0.8292, 0.3556, 0.3659], ["S", "2a", 0.0524, 0.4567, 0.8591], ["S", "2a", 0.2018, 0.0715, 0.3388], ["S", "2a", 0.4757, 0.4519, 0.276], ["S", "2a", 0.649, 0.0689, 0.7574], ["S", "2a", 0.6759, 0.2262, 0.0384], ["S", "2a", 0.9667, 0.2328, 0.5529]], "relaxed_in": "r²SCAN+rVV10", "starting_structure": "a guess, made by putting other elements into another crystal's structure, and relaxing or resizing it with learned potentials"}, "values": {"r²SCAN_gap_without_the_coupling_eV": 2.38, "r²SCAN_gap_with_the_coupling_eV": 2.37, "valence_top_at": "zone-boundary point k = (0.5, 0, 0)", "conduction_bottom_at": "near k = (0.5, 0.23, 0)", "valence_spin_splitting_meV": 0, "valence_spin_splitting_coefficient_α_eV_Å": "under 0.05", "conduction_spin_splitting_meV": 9}, "ground_state": {"method": "r²SCAN+rVV10", "program": "dft", "energy_above_hull_meV_per_atom": 19, "magnetic_order": "none"}, "notes_on_the_results": {"notes": ["Without the coupling, neither edge is a threefold level that lies clear of the other bands, so no split-off energy is given.", "Spins at the valence edge: the band's two branches lie within 1 meV of each other. Near the zone-boundary point k = (0.5, 0, 0) they have no splitting that is linear in k, or one with a coefficient under 0.05 eV Å. The fit gives about 0.046, which is too small to be resolved here.", "Spins at the conduction edge: the band's two branches lie 9.2 meV apart. The edge lies 0.193 Å⁻¹ from the zone-boundary point k = (0.5, 0, 0), where time reversal makes them meet, and 66 meV lower than the band there. That is more than the splitting, so the edge has been moved by something else, and no linear coefficient describes it. Close to that point the band's branches part by 2αk, with α of 0.09 eV Å roughly along [3 0 −1], under 0.05 along [0 1 0], and next to nothing at right angles to both, which doesn't count as the edge's."]}, "run_times": {"this_property": ["r²SCAN single point (20 atoms, 24 k-points): 17 s on 4 vCPUs (AMD EPYC).", "r²SCAN single point (20 atoms, 90 k-points): 13 s on 16 vCPUs (AMD EPYC).", "r²SCAN single point with band energies, 2 runs (20 atoms, 24 k-points): 14 s (bands at 33 k-points) and 28 s (bands at 75 k-points) on 16 vCPUs (AMD EPYC).", "r²SCAN single point with band energies (20 atoms, 24 k-points, bands at 9 k-points): 22 s on 4 vCPUs (AMD EPYC).", "r²SCAN+SOC single point with band energies (20 atoms, 24 k-points, with a search for the band edges over many further k-points): 2.2 min on 16 vCPUs (AMD EPYC).", "Together these used 53 vCPU-minutes."]}}